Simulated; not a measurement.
{"material": "amorphous La₂Sr₂O₅ on 4H-SiC", "family": "amorphous insulators on GaN and silicon carbide", "design": {"channel": "4H-SiC", "host": "La", "guest": "Sr", "share": 0.5, "nitrogen": 0}, "what": "band alignment of amorphous La₂Sr₂O₅ on 4H-SiC(0001)", "method": "The line-up is the mean of 10 stacks in r²SCAN, and the insulator's edges are the median of 6 vibrating cells in dielectric-dependent PBE0. All were quenched with the learned potential PET-MAD. The channel's edges are HSE06's, with spin–orbit coupling. The code is our DFT code, but for the channel's lattice and spin–orbit shift and the permittivity, which are VASP's. The interfaces are abrupt, with no interlayer. A stack has a gap if r²SCAN gives it over 0.3 eV at its one k-point. The others are averaged in, and the barriers are unsound if they are the majority. The optical permittivity is from r²SCAN in VASP.", "check_against_measurements": {"summary": "Barriers for holes were compared with 18 photoemission values from three groups, mostly of simple oxides on GaN. A change of insulator within one group's values was 0.63 eV off, against 1.03 eV for predicting no change, but among the metal oxides alone it was hardly better than predicting no change. Barriers for electrons failed the same check (1.6 eV off, no better than no change), and oxynitrides, the interface's own dipole and the other properties are unchecked.", "properties": {"barrier for holes": {"bar": "missed, with an error in a change of 0.63 eV, where 0.5 was allowed and predicting no change gives 1.03", "least_change_taken_as_resolved": "0.65 eV"}}, "failed": {"barrier for electrons": "an error in a change of 1.63 eV, against a bar of 0.50 and 1.60 for predicting no change"}}, "known_limit": "Against 12 measured cases on GaN and SiC, ten of this method's conduction edges were within about 0.8 eV, as often high as low. MgO's was about 3 eV too low, and that of an oxide of Al and Ti 1.5 eV too high. So a change in the barrier for electrons between insulators was no better than predicting none.", "caveats": ["By our own rule, a cell is partly crystallised if its cations' strongest Bragg peak is over half a perfect crystal's. Glassy ones have 0.15 to 0.4 of it, and some lie between.", "The hybrid's gaps of these glasses can miss those of real films by about 2 eV either way. Silica's is 9.9 eV against a measured 8.9 (Afanas'ev and Stesmans, 2000), and MgO's barriers on GaN are 2.3 eV for holes and 0.1 for electrons, against a measured 1.2 and 2.8 (Supardan and colleagues, 2019)."], "percent_of_stacks_with_a_gap": 100.0, "channel_gap_ev": 3.137, "values": {"electron_barrier_ev": -0.106, "hole_barrier_ev": 1.511, "insulator_gap_ev": 4.543, "density_g_cm3": 4.973, "optical_permittivity": 3.597}, "standard_errors_of_sampling": {"electron_barrier_ev": 0.175, "hole_barrier_ev": 0.145, "insulator_gap_ev": 0.088, "density_g_cm3": 0.043, "optical_permittivity": 0.026}, "partly_crystallised_but_counted_with_the_rest": {"stacks": "3 of 10", "cells_of_the_glass": "1 of 6"}, "definitions": "The barrier for holes is the channel's valence edge less the insulator's, and that for electrons is the insulator's conduction edge less the channel's. By our own rule, the glass's valence edge passes over one filled level for every 20 anions, which in oxides usually puts it 0.2 to 0.7 eV under the highest, and with nitrogen can put it further. Its conduction edge passes over up to as many empty levels that are spread over fewer than ten atoms.", "run_times": ["r²SCAN and HSE06 on the channel's crystal in our DFT code (8 atoms): 8 s on 16 vCPUs (Intel Xeon).", "melt, quench and vibrations of the glass with PET-MAD, 6 runs (99 atoms): 923 to 1,396 s each on 4 vCPUs (AMD EPYC, Intel Xeon).", "r²SCAN relaxation of the glass in our DFT code, 6 runs (99 atoms): 155 to 805 s each on 16 vCPUs (AMD EPYC, Intel Xeon).", "levels of the glass in our DFT code, once with HSE06 and twice with dielectric-dependent PBE0, 6 runs (99 atoms): 366 to 593 s each on 16 vCPUs (AMD EPYC).", "melt and quench of the insulator on the channel with PET-MAD, 10 runs (270 atoms): 919 to 2,736 s each on 16 vCPUs (AMD EPYC, Intel Xeon).", "r²SCAN relaxation of the stack in our DFT code, 10 runs (366 atoms): 304 to 736 s each on 16 vCPUs (AMD EPYC, Intel Xeon)."]}